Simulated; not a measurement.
{"formula": "NdNiP", "space_group": "P6_3/mmc", "property": "electric field gradients and quadrupole couplings", "method": {"name": "r²SCAN", "program": "our DFT code", "known_error": "In our tests on 74 crystals, 83 quadrupole couplings of various elements lay typically 10% from the measured ones, and within 25% four times in five, though small ones can be far off."}, "notes": ["The gradients are for atoms at rest. Vzz is the tensor's principal value of largest size. A coupling is the size of eQVzz/h, for the isotope's tabulated quadrupole moment Q (Stone, IAEA, INDC(NDS)-0833, 2021). A site's number counts its element's sites in the structure's order.", "The gradient at Ni is less sure than the known error says. In our repeats of gradients over 0.3 × 10²¹ V/m² that passed our other checks, our DFT code's and VASP's sizes differed by over a quarter at 17 of 48 sites of Ni and 12 of 44 of Ir, against 4% of all others.", "In our tests on five metals of lanthanides with 4f in the core, each relaxed in both codes, our DFT code's and VASP's gradients at atoms other than the lanthanide and Pt differed by up to a quarter, and small ones and their asymmetries by more.", "Any hyperfine field from the 4f moments of Nd is left out.", "The remaining notes are on the crystal's structure and ground state.", "Nd is calculated as trivalent, with its 4f electrons held in the core, so their moment and levels are left out. Its PAW file is pslibrary's, regenerated with an added f projector that was set by agreement with VASP."], "caution": "Some of these results are doubtful; see the notes after them.", "values": {"sites": {"Nd1": {"Vzz_1e21_V_per_m2": null}, "Nd2": {"Vzz_1e21_V_per_m2": null}, "Ni": {"Vzz_1e21_V_per_m2": 6.18, "asymmetry": 0.0, "Vzz_axis": "along c", "isotope": "61Ni", "quadrupole_coupling_size_MHz": 24.2, "highest_NQR_line_MHz": 12.1}, "P": {"Vzz_1e21_V_per_m2": -0.94, "asymmetry": 0.0}}}, "structure": {"cell": {"a": 3.947, "c": 16.257}, "sites": [["Nd", "2a", 0, 0, 0], ["Nd", "2b", 0, 0, 0.25], ["Ni", "4f", "1/3", "2/3", 0.1246], ["P", "4f", "1/3", "2/3", 0.6251]], "relaxed_in": "r²SCAN", "starting_structure": "a calculated one from the Materials Project"}, "ground_state": {"method": "r²SCAN", "program": "our DFT code", "energy_above_hull_meV_per_atom": 10, "magnetic_order_without_4f_moments": "none"}, "notes_on_the_results": {"notes": ["In 10²¹ V/m², Vzz comes out as −4.68 (asymmetry 0.00) at Nd1 and −3.22 (asymmetry 0.00) at Nd2. That isn't given as a value, since the 4f electrons are frozen as a round shell, which leaves out their own gradient.", "At Ni, a coarser mesh of k-points changes the gradient by 5%.", "By Löwdin's projections, Ni's d orbitals hold 8.90 electrons, and dxy + dx²−y² − (dxz + dyz)/2 − dz² is −0.07, with z along the axis of Vzz. These counts move charge from anions to cations, so they compare only between sites with like neighbours, and to about 0.03 electron. A positive imbalance makes Vzz more positive, but uneven p orbitals, which aren't counted, often outweigh it.", "At P, a coarser mesh of k-points may change the gradient by up to a quarter, or by 0.04 × 10²¹ V/m² where it is small.", "The remaining notes are on the crystal's structure and ground state.", "The crystal lies 10 meV per atom above another structure of this formula, in space group P6_3/mmc too but with its atoms arranged differently."]}, "run_times": {"this_property": ["Our DFT code, r²SCAN single point with electric field gradients (12 atoms, 1,024 k-points): 10 s on 16 vCPUs (AMD EPYC).", "Our DFT code, r²SCAN single point with electric field gradients (12 atoms, 507 k-points): 15 s on 4 vCPUs (AMD EPYC).", "Our DFT code, r²SCAN single point (12 atoms, 507 k-points): 22 s on 4 vCPUs (AMD EPYC).", "Together these used 5.1 vCPU-minutes."]}}